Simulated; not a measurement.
{"formula": "NaTlP2O6", "space_group": "C2/c", "property": "electric field gradients and quadrupole couplings", "method": {"name": "r²SCAN", "program": "dft", "known_error": "In our tests on 74 crystals, 83 quadrupole couplings of various elements lay typically 10% from the measured ones, and within 25% four times in five, though small ones can be far off."}, "notes": ["The gradients are for atoms at rest. Vzz is the tensor's principal value of largest size. A coupling is the size of eQVzz/h, for the isotope's tabulated quadrupole moment Q (Stone, IAEA, INDC(NDS)-0833, 2021). A site's number counts its element's sites in the structure's order.", "Spin–orbit coupling is left out, which can move the gradients at and beside Tl. In our tests it moved some heavy elements' by next to nothing, and Bi's in Bi₂Se₃ by over half.", "We haven't compared a gradient at Tl with measurement, so the known error doesn't cover it.", "The remaining notes are on the crystal's structure and ground state.", "The gap in r²SCAN is typically 20 to 30% too narrow, by our tests.", "With spin–orbit coupling a gap in r²SCAN is usually too narrow, so it needn't be nearer the real one than the gap without."], "values": {"sites": {"Na": {"Vzz_1e21_V_per_m2": -2.62, "asymmetry": 0.23, "Vzz_axis": "towards a neighbouring O", "isotope": "23Na", "quadrupole_coupling_size_MHz": 6.58, "highest_NQR_line_MHz": 3.32}, "Tl": {"Vzz_1e21_V_per_m2": 3.24, "asymmetry": 0.53}, "P": {"Vzz_1e21_V_per_m2": -8.81, "asymmetry": 0.51}, "O1": {"Vzz_1e21_V_per_m2": 7.93, "asymmetry": 0.36, "isotope": "17O", "quadrupole_coupling_size_MHz": 4.91, "highest_NQR_line_MHz": 1.44}, "O2": {"Vzz_1e21_V_per_m2": 7.81, "asymmetry": 0.22, "isotope": "17O", "quadrupole_coupling_size_MHz": 4.83, "highest_NQR_line_MHz": 1.44}, "O3": {"Vzz_1e21_V_per_m2": 12.6, "asymmetry": 0.58, "isotope": "17O", "quadrupole_coupling_size_MHz": 7.79, "highest_NQR_line_MHz": 2.21}}}, "structure": {"cell": {"a": 10.845, "b": 11.933, "c": 4.613, "beta": 92.45}, "sites": [["Na", "4e", 0, 0.1715, 0.25], ["Tl", "4e", 0, 0.6163, 0.25], ["P", "8f", 0.213, 0.0767, 0.7451], ["O", "8f", 0.1282, 0.1687, 0.6558], ["O", "8f", 0.1508, 0.4087, 0.2578], ["O", "8f", 0.1723, 0.0366, 0.0633]], "relaxed_in": "r²SCAN", "starting_structure": "a calculated one from the Alexandria database"}, "ground_state": {"method": "r²SCAN", "program": "dft", "energy_above_hull_meV_per_atom": 56, "magnetic_order": "none"}, "run_times": {"this_property": ["r²SCAN single point with electric field gradients (20 atoms, 128 k-points): 8 s on 16 vCPUs (Intel Xeon)."]}}